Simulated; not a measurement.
{"formula": "Na3FeO3", "space_group": "P2_1/c", "property": "relaxed structure and formation energy", "method": {"name": "r²SCAN+U (U = 2.5 eV on Fe)", "program": "dft", "known_error": "On oxides and halides with a U in our tests, it missed measured formation enthalpies by 0.03 eV per atom and volumes by 1% on average. Its competing phases and elements may have used any of our builds. Put on one zero, their energies agreed within 0.13 meV per atom in nine of ten, but about one magnetic run in fifty ended in another state."}, "notes": ["A learned potential took the relaxation's first steps, and DFT finished it. No distortion of lower symmetry was looked for, except any that an order of spins or orbitals brings, so the crystal may be unstable against one.", "The hull is built from a list of measured and predicted phases of these elements, in the same method. Most of those were relaxed by a learned potential and then loosely by DFT, which in a few left the potential's cell as it was.", "The energies of the metals with a U, and of O₂, F₂ and Cl₂, each have a shift that is fitted to measured formation enthalpies.", "A label such as Na1 counts that element's sites, in the structure's order.", "The formation energy is relative to bcc Na, Fe's fitted energy and O₂'s fitted energy.", "Its gap is called direct or indirect in the zone of the magnetic cell, which is twice as large as the crystal's primitive cell and folds its bands.", "In our tests on oxides, the gap in r²SCAN with a U missed measured ones by 0.5 eV on average, and was about as often too wide as too narrow.", "r²SCAN+U can choose the wrong magnetic order, or give one to a crystal that really has none."], "values": {"formation_energy_eV_per_atom": -1.695, "energy_above_hull_meV_per_atom": 0, "band_gap_eV": 2.8, "gap_is_direct": false, "least_direct_gap_eV": 2.87, "density_g_per_cm3": 3.04, "volume_Å3_per_atom": 13.5, "magnetic_order": "antiferromagnetic", "kind_of_order_is_decided_in_this_method": true, "net_moment_μB_per_formula_unit": 0.0, "dimensions_of_bonding": 3, "is_polar": false, "nearest_neighbours_Å": {"Fe–O": 1.86, "Na–O": 2.28}, "neighbours": {"Na1": "4 O at 2.28 to 2.34 Å [NaO₄, with angles of 90 to 131°]", "Na2": "5 O at 2.29 to 2.57 Å", "Na3": "5 O at 2.34 to 2.68 Å", "Fe": "4 O (2 at 1.86, 1 at 1.91 and 1 at 1.93 Å) [FeO₄ tetrahedron, angles 103 to 119°]", "O1 and O2": "1 Fe at 1.86 Å and 5 Na at 2.28 to 2.50 Å", "O3": "2 Fe at 1.91 and 1.93 Å (156° apart) and 4 Na at 2.39 to 2.68 Å"}, "shortest_distances_of_other_pairs_Å": {"Na–Na": 2.9, "Na–Fe": 2.94, "Fe–Fe": 3.76}, "lowest_mixture_of_other_formulas": [{"formula": "Na7Fe3O8", "space_group": "P-1", "share_of_atoms": 0.514, "formation_energy_eV_per_atom": -1.717, "structure_is_from": "the Materials Project"}, {"formula": "Na8Fe2O7", "space_group": "P2_1/c", "share_of_atoms": 0.486, "formation_energy_eV_per_atom": -1.653, "structure_is_from": "the Materials Project"}], "energy_above_that_mixture_meV_per_atom": -9}, "measured": ["Measured at an unlisted temperature: a = 5.799 Å, b = 12.659 Å, c = 6.160 Å and β = 121.76° (Sobotka and Möller, Zeitschrift für anorganische und allgemeine Chemie 629, 2063, 2003; COD 1534968). The relaxed volume is 1.7% smaller. In the measured cell, the relaxed fractional coordinates put every atom within 0.04 Å of its measured place.", "Measured: volume 13.73 Å³/atom (diffraction)."], "structure": {"cell": {"a": 5.761, "b": 12.558, "c": 6.152, "beta": 121.88}, "sites": [["Na", "4e", 0.035, 0.0155, 0.2794], ["Na", "4e", 0.0559, 0.2209, 0.694], ["Na", "4e", 0.4292, 0.0955, 0.1413], ["Fe", "4e", 0.4166, 0.6642, 0.7427], ["O", "4e", 0.049, 0.6275, 0.5478], ["O", "4e", 0.3209, 0.0625, 0.6974], ["O", "4e", 0.4686, 0.7297, 0.0458]], "relaxed_in": "r²SCAN+U (U = 2.5 eV on Fe)", "before_relaxation": {"source": "a measured one from the Crystallography Open Database", "space_group": "P2_1/c", "cell": {"a": 5.799, "b": 12.659, "c": 6.16, "beta": 121.76}, "sites": [["Na", "4e", 0.0332, 0.0149, 0.2789], ["Na", "4e", 0.0544, 0.2224, 0.6979], ["Na", "4e", 0.427, 0.094, 0.1451], ["Fe", "4e", 0.4191, 0.665, 0.742], ["O", "4e", 0.056, 0.6269, 0.55], ["O", "4e", 0.3205, 0.0634, 0.695], ["O", "4e", 0.4704, 0.7302, 0.0451]]}}, "notes_on_the_results": {"notes": ["Through its 4 O, Na1 shares edges with 4 Na, and corners with 8 Na (Na–O–Na 79 to 163°) and 4 Fe. Through its 5 O, Na2 shares a face with 1 Na, edges with 2 Na and 3 Fe, and corners with 11 Na (Na–O–Na 87 to 166°) and 1 Fe. Through its 5 O, Na3 shares a face with 1 Na, edges with 3 Na and 2 Fe, and corners with 9 Na (Na–O–Na 79 to 156°) and 3 Fe. Through its 4 O, Fe shares edges with 5 Na, and corners with 8 Na and 2 Fe (Fe–O–Fe 156°).", "Another structure of this formula, one built by analogy in space group P-1, lies 25 meV per atom above the crystal.", "The relaxed crystal is itself among the listed phases, one from the Materials Project, and the Materials Project or the COD lists a sample in its space group.", "Occupations of the d shells' natural orbitals, out of 1 for each spin, with U = 2.5 eV on Fe: Fe, majority 1.00 × 2, 0.99 × 3 and minority 0.24 × 2, 0.21, 0.15, 0.13."]}, "run_times": {"relaxation_and_ground_state": ["The learned potential PET-OMat, first guess at the structure, which DFT may not use (28 atoms): 12 s on 4 vCPUs (AMD EPYC).", "r²SCAN+U single point, 3 runs (28 atoms, spin-polarised): from 25 s to 69 s (both of those: 24 k-points) on 4 vCPUs, summing to 2.5 min.", "r²SCAN+U single point, 16 runs (spin-polarised): from 8 s (28 atoms, 24 k-points, light settings) to 45 s (56 atoms, 48 k-points) on 16 vCPUs (AMD EPYC), summing to 4.0 min.", "r²SCAN+U relaxation (28 atoms, 24 k-points, spin-polarised, 5 steps): 26 s on 4 vCPUs (AMD EPYC 9R05).", "r²SCAN+U relaxation (56 atoms, 12 k-points, spin-polarised, 5 steps): 33 s on 16 vCPUs (AMD EPYC).", "r²SCAN+U single point (28 atoms, 24 k-points, light settings): 21 s on 4 vCPUs (AMD EPYC).", "r²SCAN+U single point with band energies, 3 runs (56 atoms, 48 k-points, spin-polarised): from 57 s (bands at 21 k-points) to 1.9 min (bands at 64 k-points) on 16 vCPUs (AMD EPYC), summing to 4.1 min.", "Together these used 2.5 vCPU-hours."]}}